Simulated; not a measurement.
{"formula": "Cs2SiSe2S", "space_group": "C2/m", "property": "band gap", "method": {"name": "HSE06, without phonons or spin–orbit coupling, but for the values that name the coupling", "program": "dft", "known_error": "In our tests on 150 semiconductors to which it gave 1 to 4 eV, HSE06 missed the measured gap by 0.3 eV on average, and was up to about 1 eV too narrow in ionic ones."}, "notes": ["Coordinates of k are in the reciprocal axes of the conventional cell."], "values": {"band_gap_eV": 3.61, "gap_type": "indirect", "valence_top_at": "Γ", "conduction_bottom_at": "zone-boundary point k = (1, 0, −0.5)", "least_direct_gap_eV": 3.69, "least_direct_gap_at": "zone-boundary point k = (1, 0, −0.5)", "band_gap_with_spin_orbit_eV": 3.6}, "structure": {"cell": {"a": 14.061, "b": 7.294, "c": 10.165, "beta": 125.83}, "sites": [["Cs", "4i", 0.0785, 0, 0.35], ["Cs", "4i", 0.2911, 0, 0.1831], ["Si", "4i", 0.3915, 0, 0.8285], ["Se", "4i", 0.214, 0, 0.7749], ["Se", "4i", 0.3958, 0, 0.614], ["S", "4g", 0, 0.2781, 0]], "relaxed_in": "r²SCAN+rVV10", "starting_structure": "a calculated one, made by putting other elements into a structure from the Materials Project or the Crystallography Open Database and relaxing it with the learned potential PET-OMat"}, "ground_state": {"method": "r²SCAN+rVV10", "program": "dft", "energy_above_hull_meV_per_atom": 0, "band_gap_eV": 3.0, "magnetic_order": "none"}, "notes_on_the_results": {"notes": ["The gap with spin–orbit coupling is HSE06's, less the 0.01 eV that the coupling takes from the gap in r²SCAN on this structure."]}, "run_times": {"this_property": ["HSE06 single point with band energies (12 atoms, 30 k-points, bands at 5 k-points): 20 s on 16 vCPUs (AMD EPYC).", "r²SCAN single point, 2 runs (12 atoms): 6 s (30 k-points) and 26 s (100 k-points) on 4 vCPUs (AMD EPYC).", "r²SCAN single point with band energies, 2 runs (12 atoms, 30 k-points): 8 s (bands at 47 k-points) and 11 s (bands at 73 k-points) on 16 vCPUs (AMD EPYC).", "r²SCAN+SOC single point with band energies (12 atoms, 30 k-points, with a search for the band edges over many further k-points): 21 s on 16 vCPUs (AMD EPYC).", "Together these used 18 vCPU-minutes.", "Of these, the runs added for a study of the band edges with spin–orbit coupling (methods run: r²SCAN, r²SCAN+SOC) used 13 vCPU-minutes.", "A calculation may also rest on runs that weren't added for it."]}}